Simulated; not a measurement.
{"formula": "CaTa2O(P4O13)(P2O7)", "space_group": "C2/m", "property": "point defect", "of": {"defect": "interstitial H"}, "method": {"name": "DD-RSH-CAM supercell at one k-point, with the atoms held where r²SCAN left them after a search in PBEsol, and corrected for its size", "program": "VASP 6.6.1, with our DFT code for the band gap and the permittivities, and pydefect 0.10.1 for the correction"}, "notes": ["Charges from +1 to −3 were calculated, in a supercell of 120 atoms whose images lie 10.6 Å apart. There, at one mean-value k-point, away from Γ, VASP relaxed 16 defect structures with PBEsol, and then, with r²SCAN, the best at each charge that the defect held. A relaxation stops, often at its first step in the second functional, once it is predicted to gain under 4 meV more in the first or 8 meV in the second, and that gain is counted. One that runs out of steps may have up to 50 meV left. The size correction (after Kumagai and Oba) uses a static permittivity of 6.7 to 7.9 by axis.", "Only its likeliest places were calculated, so a lower one may have been missed. Only the nearest neighbours are listed, so longer bonds may be left out.", "The remaining notes are on the crystal's structure and ground state.", "In a wide-gap oxide of Ti, V, Nb, Ta, Mo or W, the gap in r²SCAN is typically 0 to 15% below the measured edge of absorption, by our tests."], "caution": "Some of these results are doubtful; see the notes after them.", "structure": {"cell": {"a": 13.312, "b": 10.642, "c": 12.413, "beta": 96.08}, "sites": [["Ca", "4i", 0.2248, 0, 0.6334], ["Ta", "4g", 0, 0.2444, 0], ["Ta", "4i", 0.2867, 0, 0.3209], ["P", "4i", 0.1403, 0, 0.9088], ["P", "4i", 0.3434, 0, 0.043], ["P", "8j", 0.0597, 0.2644, 0.6027], ["P", "8j", 0.1108, 0.2399, 0.267], ["O", "4h", 0, 0.3321, 0.5], ["O", "4i", 0.1265, 0, 0.7896], ["O", "4i", 0.2595, 0, 0.9428], ["O", "4i", 0.2779, 0, 0.4601], ["O", "4i", 0.2974, 0, 0.1463], ["O", "8j", 0.0245, 0.1956, 0.3385], ["O", "8j", 0.0573, 0.2386, 0.1497], ["O", "8j", 0.0943, 0.3815, 0.9722], ["O", "8j", 0.0988, 0.1161, 0.9647], ["O", "8j", 0.1014, 0.3701, 0.6764], ["O", "8j", 0.1306, 0.1702, 0.5689], ["O", "8j", 0.1518, 0.364, 0.2991], ["O", "8j", 0.185, 0.1312, 0.2774]], "relaxed_in": "r²SCAN", "starting_structure": "a guess, made by putting other elements into another crystal's structure, and relaxing or resizing it with learned potentials"}, "values": {"host_band_gap_eV": 7.43, "stable_charges": [1, 0, -1], "further_charges_may_be_stable": true, "transition_levels": [{"charges": "+1/0", "above_valence_band_eV": 5.76, "below_conduction_band_eV": 1.66}, {"charges": "0/-1", "above_valence_band_eV": 7.21, "below_conduction_band_eV": 0.22}]}, "ground_state": {"method": "r²SCAN", "program": "our DFT code", "energy_above_hull_meV_per_atom": 0, "magnetic_order": "none"}, "notes_on_the_results": {"notes": ["VASP then ran DD-RSH-CAM on four of the defect's structures and on the perfect cell, with the atoms held. Those are the states that were stable in r²SCAN or might become so, and the hybrid hasn't tested any other charge. The valence-band top is the perfect cell's highest level, moved by r²SCAN's step from its k-point to the true top, and the gap of 7.4 eV is DD-RSH-CAM's by our DFT code. These values leave out spin–orbit coupling, which narrows the ground state's gap by 0.04 eV. DD-RSH-CAM's share of exact exchange falls from 100% at short range to 37% at long range, which is the inverse of the crystal's electronic permittivity, and is half way between at 0.4 Å. Where a band edge is made of d levels whose shell isn't full, DD-RSH-CAM's gap can be far too wide: by 1 to 3 eV in the monoxides from MnO to NiO (Liu et al., 2020, J. Phys.: Condens. Matter 32, 015502). In our tests it is 0.7 eV too wide in TiO₂, whose shell is empty, and in LiCoO₂, whose cobalt has no moment, it is 6.5 eV where HSE06 gives 4.2.", "As the Fermi level rises through the gap, the defect's charge goes from +1 to 0, then −1. (+1/0) lies 5.76 eV above the valence-band top and 1.66 eV below the conduction-band bottom. (0/−1) lies 7.21 eV above the valence-band top and 0.22 eV below the conduction-band bottom.", "Counting from the valence-band top, the study from r²SCAN's energies, in HSE06's gap of 4.8 eV, has (+1/0) at 3.82 eV. That puts (+1/0) 1.00 eV below HSE06's conduction-band bottom. That study's energy at a charge of 0 isn't plain r²SCAN's, whose self-interaction tends to spread a carrier. The trapped electron's energy is taken from its orbital, as calculated in the same structure without that carrier.", "At a charge of +1, it has 1 O at 0.98 Å. At a charge of 0, with one unpaired electron and 90% of the atoms' spin on one Ta, it has 1 O at 0.98 Å. At a charge of −1, it has 1 P at 1.42 Å.", "At a charge of 0, DD-RSH-CAM leaves a force of 1.1 eV/Å, net of any in the perfect cell, on an atom, so that state might gain up to some tenths of an eV by relaxing. With self-interaction taken out, the study in r²SCAN traps an electron 1.00 eV from the conduction-band bottom, at a charge of 0. Methods can differ by half an eV or more on such a carrier, even on one structure.", "No starting structure put a second electron into the first one's distortion, so a state with two may lie lower than any here, which would deepen its level or add one.", "In the study in r²SCAN, the last electron at a charge of −1 is bound hardly more deeply, if at all, than one that traps itself in the perfect crystal, which gains 0.63 eV with its self-interaction avoided. So it may belong or pass to the host, and that charge may not be stable."], "on_the_method": {"known_error": "This sort of defect wasn't checked systematically, but donors' levels deeper than 0.1 eV were 0.4 eV from measured ones on average, and anion vacancies' 0.2 eV."}}, "run_times": {"this_property": ["Our DFT code, r²SCAN DFPT permittivity and Born charges with their ground state (60 atoms, 16 k-points, further k-points of its own for the field's response): 32 s on 16 vCPUs (AMD EPYC).", "Our DFT code, RPA@r²SCAN dielectric matrix at one q-point with its ground state (60 atoms, 1 k-point, 3,647 empty bands, 100 eV screening cutoff): 2.0 min on 16 vCPUs (AMD EPYC).", "Our DFT code, DD-RSH-CAM single point (60 atoms, 9 k-points): 2.4 min on 32 vCPUs (Intel Xeon).", "Our DFT code, DD-RSH-CAM's screened stand-in single point with band energies (60 atoms, 9 k-points, bands at 1 k-point): 4.5 min on 32 vCPUs (Intel Xeon).", "Our DFT code, r²SCAN single point (60 atoms, 16 k-points): 8 s on 16 vCPUs (AMD EPYC).", "Our DFT code, HSE06 single point with band energies (60 atoms, 9 k-points, bands at 1 k-point): 4.2 min on 32 vCPUs (Intel Xeon).", "Our DFT code, r²SCAN single point with band energies (60 atoms, 30 k-points, bands at 4 k-points): 17 s on 16 vCPUs (AMD EPYC).", "Our DFT code, r²SCAN DFPT Γ-point phonons, permittivity and Born charges with their ground state (60 atoms, 16 k-points, further k-points of its own for the field's response): 7.6 min on 16 vCPUs (Intel Xeon).", "pydefect, finite-size charge corrections, 23 runs: 2 to 5 s each on 4 vCPUs, summing to 58 s.", "Its runs, timed or not, include those on the perfect crystal, and the semilocal search for the defect's structures."]}}